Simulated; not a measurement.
{"film": "amorphous Ga–Zn oxide (Ga:Zn = 5:1)", "defect": "one added H", "method": "Plane-wave PAW DFT in VASP 6.6.1, with the potentials In_d, Ga_d_GW, Zn, O and H, at 450 eV, in a periodic amorphous cell of about 72 metal atoms, made self-consistent at the one k-point (¼, ¼, ¼). Each run begins with a rough one in PBEsol, which in a charged cell gives a BRMIX warning, as it starts from neutral atoms. Every run is a single point at a structure that r²SCAN relaxed in our DFT code, in a cell that a learned potential had quenched. A defect's structure is a minimum from a search about one site. It needn't be the lowest there, nor its charge the stable one. The cell has one defect for about 100 O, and a uniform background cancels any charge. Its O are matched to the perfect film's by the least movement, which also names any vacant site, and a distance from the defect is from the nearest of that site and its H. r²SCAN and LAK are meta-GGAs, and HSE06 is a screened hybrid. A shift is a core electron's binding energy, as XPS sees it, less its element's mean in the perfect cell. An initial-state shift has no hole, and is that of the depth of r²SCAN's 1s level, for the metals too. A shift with the hole comes from the cost in total energy of taking an electron from one atom's O 1s, In 3d, Ga 2p or Zn 2p shell and out of the cell, while the valence electrons relax, without spin, and the atoms and the other core electrons are held. That cost less the 1s level's depth is set against its mean over eight O, or two atoms of that metal, drawn at random from the perfect cell, and the difference is added to the initial-state shift. A defect's cell is aligned with the perfect one on the levels of the half of the atoms that lie furthest from the defect. The atoms described are any hydroxyl's O, the nearest metal to any H on metal and, where electrons are trapped, the nearby metal or pair of metals whose spheres gain most s electrons in r²SCAN. Beside an H, those must also match the metals that hold the electrons in our DFT code. If that leaves no O or no metal, the most changed one is added, which is that within 4 Å whose 1s level the defect moves most, up or down. In, Ga and Zn count as bonded to O within 2.65, 2.35 and 2.5 Å, and to H within 2.45, 2.2 and 2.25, and H to O within 1.3.", "film's_making": "The film is modelled by 8 cubic, periodic and stoichiometric cells of 174 atoms, with no surface and no hydrogen of their own. A learned potential cooled each from a melt, at 10 K/ps from 1,900 to 700 K, at no pressure. r²SCAN relaxed the cells to zero pressure, though a cube keeps a shear stress of about 1 GPa, and aged them: it put a vacancy (neutral, and +2) or a proton at each O, or a hydride beside each metal atom, relaxed, undid that and relaxed again, and kept any form that was over 0.04 eV lower with no O–O or metal–metal bond. A wider search can still find lower ones. A sputtered or ALD film isn't made so, and its structure may differ.", "known_errors": "An initial-state shift can have the wrong sign beside a defect: in our first 450 or so defects, r²SCAN's hole added 0.4 to 1.0 eV at a hydroxyl, and took 0.3 to 1.0 eV from a metal with trapped electrons, 0.2 ± 0.1 from a hydride's metal and 0.1 ± 0.2 from an O beside a vacancy. Beside a charged defect that was alone, with no free carriers, the shifts would be roughly 0.2 eV higher for each positive charge and lower for each negative one, which can be 100% of them, and that isn't added. The few drawn atoms leave the zero of the shifts with a hole unsure by about 0.04 eV, or 8% of a shift of 0.5 eV. In five defects' cells, a cutoff of 600 eV or four k-points moved r²SCAN's shifts by at most 0.01 eV, or 2% of their mean size. Between gases, such shifts were within about 5% of those of PySCF with all electrons, though each metal had only two or three gases. No larger cell was tried, and no second code has repeated a film.", "lab_check": "Against hydroxyls' measured O 1s shifts in eight crystalline hydroxides and oxyhydroxides, r²SCAN's were 14% (0.16 eV) off on average, mostly too small, which passes our bar of 25%. LAK's and HSE06's were 12% off. In amorphous InGaZnO₄, ZnGa₂O₄ and ZnAl₂O₄, seven separations of O 1s from a metal's line, less the same in that metal's own oxide, were 92% (0.23 eV) off in r²SCAN, which misses that bar, though the sources themselves scatter by 0.1 to 0.3 eV. The shifts of metal–metal bonds in GaSe and InSe had the right sign and were 33% too small, but are too few for a test. No shift at a vacancy or a hydride was checked.", "series": "XPS shifts: added H atoms in amorphous Ga–Zn oxide (Ga:Zn = 5:1)", "cell": {"name": "cell 3, site 162", "atoms_with_no_defect": "Ga60 Zn12 O102", "side_Å": 12.83, "film's_density_g/cm³": 5.2}, "charge": "−1", "hydrogen_is": "a hydroxyl", "atoms_within_4_Å_of_the_defect_or_described_below,_by_their_numbers_in_this_cell,_xyz_in_Å": "H 174: 0.00 0.00 0.00; O 94: -0.02 -0.83 -0.54; O 166: 0.06 1.73 0.19; Ga 23: -1.09 -0.30 -2.00; Ga 22: 1.43 1.63 1.38; O 122: -2.51 -0.79 0.48; Ga 35: -1.38 -2.33 -0.09; O 105: 2.69 0.29 0.73; O 162: -0.73 1.59 -2.49; Zn 71: -1.86 -0.67 2.32; O 95: 0.91 0.72 2.92; Ga 16: 0.04 2.87 -1.36; Ga 5: 3.06 0.00 -1.06; O 159: -1.70 -2.16 -1.94; O 104: 2.38 1.29 -2.19; O 96: -0.04 -0.66 -3.45; Zn 68: -1.70 2.76 1.36; O 152: 0.10 -3.57 0.01; Ga 59: -0.14 -2.38 2.69; O 148: -2.92 0.26 -2.19; O 135: -1.97 1.26 2.84; O 113: -3.04 2.08 0.06; Ga 52: -3.65 0.42 -0.47; Zn 70: 1.58 -3.12 -1.20; O 84: 2.85 -1.67 -1.74; O 114: 1.85 -2.20 2.56", "about_this_form": ["Its H is bonded as at charge +1, and metals nearby trap the two further electrons. Except in Ga-rich films with no In, such forms nearly always lie over their site's form at +1 in HSE06, even with the Fermi level at the conduction edge.", "The film doesn't go back once this defect is undone, so its changes include a lasting rearrangement."], "atoms": [{"line": "O 1s of atom 94", "is": "a hydroxyl's O", "neighbours_(and_how_many_O_each_metal_has)": "Ga at 1.88 Å (5 O), Ga at 2.07 Å (5 O); H at 0.989 Å", "from_the_defect_Å": 0.99, "in_the_perfect_film": "Ga at 1.80 Å (4 O), Ga at 1.86 Å (4 O), Zn at 1.99 Å (4 O)", "moved_from_there_Å": 2.3, "initial-state_shift_in_r²SCAN_eV": 0.16, "of_which_the_change_from_the_perfect_film_eV": 0.12, "shift_with_the_hole_eV": {"r²SCAN": 0.58, "LAK": 0.69, "HSE06": 0.58}}, {"line": "Ga 2p of atom 59", "is": "a metal with a share of the trapped electrons", "neighbours": "O at 1.89, 1.93 and 2.00 Å; nearest metal Zn at 2.45 Å", "from_the_defect_Å": 3.59, "in_the_perfect_film": "O at 1.80, 1.82, 1.85 and 1.90 Å; nearest metal Ga at 2.72 Å", "moved_from_there_Å": 0.29, "s_electrons_gained_in_r²SCAN": 0.13, "initial-state_shift_in_r²SCAN_eV": 0.11, "of_which_the_change_from_the_perfect_film_eV": -0.12, "shift_with_the_hole_eV": {"r²SCAN": -0.28, "LAK": -0.29, "HSE06": -0.32}}, {"line": "Zn 2p of atom 71", "is": "a metal with a share of the trapped electrons", "neighbours": "O at 1.96, 2.00 and 2.09 Å; nearest metal Ga at 2.45 Å", "from_the_defect_Å": 3.05, "in_the_perfect_film": "O at 1.91, 1.98, 1.99 and 2.07 Å; nearest metal Ga at 2.93 Å", "moved_from_there_Å": 1.6, "s_electrons_gained_in_r²SCAN": 0.09, "initial-state_shift_in_r²SCAN_eV": 0.75, "of_which_the_change_from_the_perfect_film_eV": 0.85, "shift_with_the_hole_eV": {"r²SCAN": 0.05, "LAK": -0.02, "HSE06": 0.0}}], "other_atoms_within_4_Å": {"columns": "the atom (and its neighbours), its distance from the defect in Å, its initial-state shift in r²SCAN, and the change in that from the perfect film, in eV", "rows": ["O 166 (Ga2Zn) 1.75 -0.69 -0.42", "Ga 23 (5 O) 2.29 -0.37 -0.22", "Ga 22 (4 O) 2.57 -0.26 -0.13", "O 122 (Ga2Zn2, was Ga2Zn) 2.67 -0.42 0.22", "Ga 35 (5 O, was 4 O) 2.71 -0.10 -0.16", "O 105 (Ga3) 2.81 0.71 -0.06", "O 162 (Ga3) 3.04 -0.24 0.06", "O 95 (Ga3) 3.14 -0.02 -0.30", "Ga 16 (5 O) 3.17 -0.23 -0.21", "Ga 5 (4 O) 3.24 0.51 -0.01", "O 159 (Ga3) 3.36 -0.40 -0.39", "O 104 (Ga2Zn) 3.49 0.51 0.03", "O 96 (Ga2Zn) 3.51 -0.60 -0.32", "Zn 68 (6 O, was 5 O) 3.52 -0.31 -0.22", "O 152 (Ga2Zn) 3.57 0.15 -0.17", "O 148 (Ga3) 3.66 -0.23 0.26", "O 135 (Ga2Zn2) 3.68 0.07 -0.04", "O 113 (Ga2Zn, was Ga3Zn) 3.68 -0.12 0.04", "Ga 52 (4 O, was 5 O) 3.70 0.01 0.07", "Zn 70 (4 O) 3.70 0.37 -0.12", "O 84 (Ga2Zn) 3.73 0.41 -0.04", "O 114 (Ga3) 3.85 0.10 -0.26"]}, "initial-state_shifts_in_r²SCAN_of_the_cell's_101_O_other_than_a_hydroxyl's": {"mean_change_from_the_perfect_film_of_the_14_within_4_Å_eV": -0.1, "greatest_eV": {"here": 0.99, "at_the_same_sites_in_the_perfect_film": 0.97}, "number_over_+0.8_eV": {"here": 2, "at_the_same_sites_in_the_perfect_film": 2}}, "rough_addition_to_the_shifts_beside_the_defect_if_it_were_alone,_with_no_background_or_free_carriers,_as_a_point_charge_in_the_film's_calculated_static_permittivity_eV": -0.24, "mean_seconds_for_one_hole_on_16_vCPUs,_with_the_last_two_starting_from_r²SCAN's_orbitals": {"the start in PBEsol": 308, "r²SCAN": 414, "LAK": 393, "HSE06": 3688}, "run_times": ["r²SCAN ground state, with core levels and field gradients, in VASP, 2 runs (174 to 175 atoms): 584 to 633 s each on 16 vCPUs (AMD EPYC, Intel Xeon).", "single points with a core hole in r²SCAN, then LAK, then HSE06, in VASP, 3 runs (175 atoms): 4,657 to 5,061 s each on 16 vCPUs (AMD EPYC).", "LAK ground state, with core levels and field gradients, in VASP (175 atoms): 667 s on 16 vCPUs (AMD EPYC).", "HSE06 ground state, with core levels and field gradients, in VASP (175 atoms): 5,170 s on 16 vCPUs (AMD EPYC)."]}